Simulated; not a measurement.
{"reaction": "Zr(NMe2)3(OMe) → Zr(NMe2)2(OMe) + NMe2", "what": "Loss of NMe2 from tris(dimethylamido)(methoxo)zirconium as a radical, in the gas", "ligands": {"NMe2": "dimethylamido", "OMe": "methoxo"}, "about": "Each species is calculated as one uncharged molecule in vacuum, in its lowest form found, whatever its form in a real solid, liquid or vapour. Molecules are chosen to fill series, and some have never been made.", "series": ["Loss of NMe2 from M(NMe2)3(OMe) as a radical, in the gas", "Loss of NMe2 from Zr(NMe2)3Z as a radical, in the gas", "Loss of NMe2 from Zr(NMe2)ₙ(OMe)₄₋ₙ as a radical, in the gas"], "method": {"program": "The DFT code, in Gaussian basis sets, with all electrons and scalar relativity (X2C).", "structures": "Shapes, conformers and spins were searched with the learned potential OrbMol-v2. The lowest few of each spin were then relaxed in PBE0-D3(BJ), which also gave the harmonic vibrations. That used x2c-TZVPPall on C and H, and the energies' basis on other atoms.", "energies": "Single points on those structures, each with a search for lower electronic states, in x2c-TZVPPall (quadruple zeta from K on) with added diffuse functions, and with no counterpoise correction. Open shells are unrestricted, and so is a singlet where that lowers it. Each species has the spin that is lowest in ωB97M-V, which is the main method. ωB97M(2) is a double hybrid. Its second-order term can fail badly for a partly filled d shell, above all in the first row.", "CCSD(T)": "On restricted Hartree–Fock orbitals, in x2c-TZVPPall, plus MP2's change on going to x2c-QZVPPall with added diffuse functions. Hf to Hg instead have cc-pwCVTZ-PP and cc-pwCVQZ-PP, with core potentials. The valence is correlated, with any shells just under it, and the rest is frozen. It isn't extrapolated to a complete basis.", "thermal_terms": "An ideal gas at 1 bar, of rigid rotors with PBE0-D3(BJ)'s unscaled harmonic vibrations. The entropy of modes under about 100 cm⁻¹ is damped by Grimme's formula. Only one conformer counts, so entropies and free energies of floppy molecules are rough. All the methods share these terms, and the spin–orbit shift.", "charges_and_bond_orders": "Intrinsic charges and spin populations come from the DFT code's own form of intrinsic atomic orbitals, and bond orders are Wiberg–Mayer indices in similar orbitals.", "spin_orbit_coupling": "Its shift is that of self-consistent two-component PBE0, in a triple-zeta basis with spin–orbit core potentials on heavy atoms. A light degenerate radical has its first-order lowering instead, and a free F, Cl or Br atom has its hydride's shift plus that lowering (an atom's from the DFT code's built-in PBE atom)."}, "check_against_measurements": "This reaction counts as unchecked, as the check had too few cases like it. On 30 measured transition metals' bond enthalpies (nearly all to F, Cl or methyl, and none of them to Zr or Hf), ωB97M-V is off by a mean of 18 kJ/mol (4.8%), and passes the marks that were set beforehand.", "check_of_the_search": "Of 139 random reactions that were searched again, with 2.5 times the effort and other random starts, 0 of 263 species and 2 of 32 saddles came out over 4 kJ/mol lower. The largest fall in a barrier was 41 kJ/mol (13%). The reaction enthalpies moved by a mean of 0.1 kJ/mol (0.04%). That leaves out 1 whose repeat hadn't ended.", "products_less_reactants": {"enthalpy_at_298_K_kJ_per_mol": {"ωB97M-V": 364.6, "PBE0-D3(BJ)": 348.0, "r²SCAN-D4": 337.7, "ωB97M(2)": 367.7, "CCSD(T)": 368.0}, "agreement": "The 5 values agree on its sign. They span 30 kJ/mol, or 8% of ωB97M-V's.", "its_parts_kJ_per_mol": {"ωB97M-V electronic energy": 373.8, "spin–orbit shift": 0.0, "PBE0-D3(BJ) zero-point energy": -9.8, "heating to 298 K": 0.6}, "PBE0-D3(BJ)_entropy_at_298_K_J_per_mol_K": 189, "ωB97M-V_Gibbs_energy_at_1_bar_kJ_per_mol": {"298 K": 308, "500 K": 268, "700 K": 229}, "D3(BJ)_dispersion's_part_of_PBE0's_value_kJ_per_mol": 18.8}, "the_broken_bond_in_PBE0-D3(BJ)": {"ligand": "NMe2", "distances_Å": {"Zr–N": 2.046}, "bond_order": 0.95, "relaxed_force_constant_N_per_m": 281, "ligand's_intrinsic_charge_e": -0.34, "ligand's_Bader_charge_e": -0.59, "electronic_energy_to_part_the_unrelaxed_fragments_kJ_per_mol": 388, "their_relaxation_afterwards_kJ_per_mol": {"the rest": -30, "the ligand": -1}}, "ceilings_on_the_rate": {"method": "A rough ceiling, as no path was searched: the equilibrium constant, times the rate at which the two products would rejoin if every collision of hard spheres 5 Å across did so, and at most kT/h. A barrier to rejoining, a change of spin or the need to line up makes the real rate lower, perhaps by powers of ten. It's the forward rate alone, in the high-pressure limit, so a small molecule at a reactor's pressure can be far slower, and a surface far faster. The rates aren't checked against measurements, and an error of 10 kJ/mol changes one 8-fold at 300 °C. The methods share their entropies, whose error can be tenfold too, and isn't in the spread.", "200 °C": {"log10_of_the_rate_per_s": {"ωB97M-V": -20.4, "PBE0-D3(BJ)": -18.6, "r²SCAN-D4": -17.4, "ωB97M(2)": -20.7, "CCSD(T)": -20.8}, "spread_across_methods_in_powers_of_ten": 3.3, "in_ωB97M-V": {"set_by": "the products' parting", "ΔH_kJ_per_mol": 363, "log10_of_the_prefactor_of_exp(−ΔH/RT)_per_s": 19.7}}, "300 °C": {"log10_of_the_rate_per_s": {"ωB97M-V": -13.4, "PBE0-D3(BJ)": -11.9, "r²SCAN-D4": -10.9, "ωB97M(2)": -13.6, "CCSD(T)": -13.7}, "spread_across_methods_in_powers_of_ten": 2.8, "in_ωB97M-V": {"set_by": "the products' parting", "ΔH_kJ_per_mol": 362, "log10_of_the_prefactor_of_exp(−ΔH/RT)_per_s": 19.6}}, "400 °C": {"log10_of_the_rate_per_s": {"ωB97M-V": -8.4, "PBE0-D3(BJ)": -7.1, "r²SCAN-D4": -6.3, "ωB97M(2)": -8.7, "CCSD(T)": -8.7}, "spread_across_methods_in_powers_of_ten": 2.3, "in_ωB97M-V": {"set_by": "the products' parting", "ΔH_kJ_per_mol": 360, "log10_of_the_prefactor_of_exp(−ΔH/RT)_per_s": 19.5}}}, "species": [{"species": "Zr(NMe2)3(OMe)", "name": "tris(dimethylamido)(methoxo)zirconium", "formula": "C7H21N3OZr", "spin": "singlet", "starts_relaxed": {"by the learned potential": 32, "by DFT, until clearly higher": 2}, "in_PBE0-D3(BJ)": {"bonds_to_the_centre": [{"ligand": "NMe2", "count": 3, "distances_Å": {"Zr–N": 2.045}, "bond_order": 0.95, "relaxed_force_constant_N_per_m": 281, "ligand's_intrinsic_charge_e": -0.34}, {"ligand": "OMe", "count": 1, "distances_Å": {"Zr–O": 1.944}, "bond_order": 0.92, "relaxed_force_constant_N_per_m": 343, "ligand's_intrinsic_charge_e": -0.42}], "angles_degrees": {"N–Zr–N": [107], "N–Zr–O": [111, 112]}, "centre's_charge_e": {"intrinsic": 1.44, "Bader": 2.45}, "dipole_moment_D": 0.32, "highest_filled_level_eV": -5.88, "orbital_gap_eV": 5.57, "zero_point_energy_kJ_per_mol": 746.6, "entropy_at_298_K_J_per_mol_K": 607, "strongest_harmonic_infrared_bands_[cm⁻¹,km/mol]": [[541, 206], [985, 407], [1223, 580], [2963, 719], [2996, 427]], "atoms_Å": "Zr 0.000 0.000 0.000; C 2.963 0.498 -1.027; N 1.987 0.484 0.030; C 2.565 0.777 1.318; H 2.494 0.256 -1.983; H 3.438 1.486 -1.127; H 3.770 -0.229 -0.852; H 3.007 1.784 1.348; H 1.806 0.737 2.108; H 3.355 0.063 1.592; C 0.012 -2.039 -2.183; N -0.431 -0.703 -1.872; C -1.199 -0.115 -2.937; H 0.674 -2.057 -3.061; H 0.576 -2.471 -1.348; H -0.829 -2.718 -2.391; H -2.092 -0.713 -3.176; H -1.530 0.888 -2.661; H -0.611 -0.032 -3.863; C -2.468 1.601 0.515; N -1.054 1.734 0.260; C -0.609 3.100 0.324; H -2.777 0.549 0.482; H -3.071 2.137 -0.232; H -2.749 1.990 1.504; H -1.111 3.726 -0.429; H -0.814 3.553 1.305; H 0.466 3.160 0.144; C -0.743 -2.244 2.341; O -0.435 -1.310 1.369; H 0.133 -2.470 2.962; H -1.086 -3.183 1.891; H -1.537 -1.878 3.002"}}, {"species": "Zr(NMe2)2(OMe)", "name": "bis(dimethylamido)(methoxo)zirconium", "formula": "C5H15N2OZr", "spin": "doublet", "⟨S²⟩_in_ωB97M-V": 0.752, "starts_relaxed": {"by the learned potential": 32, "by DFT, until clearly higher": 1}, "in_PBE0-D3(BJ)": {"bonds_to_the_centre": [{"ligand": "NMe2", "count": 2, "distances_Å": {"Zr–N": 2.042}, "bond_order": 0.97, "relaxed_force_constant_N_per_m": 282, "ligand's_intrinsic_charge_e": -0.34}, {"ligand": "OMe", "count": 1, "distances_Å": {"Zr–O": 1.928}, "bond_order": 1.01, "relaxed_force_constant_N_per_m": 332, "ligand's_intrinsic_charge_e": -0.38}], "angles_degrees": {"N–Zr–N": [123], "N–Zr–O": [115, 122]}, "centre's_charge_e": {"intrinsic": 1.04, "Bader": 1.89}, "centre's_intrinsic_spin_population": 1.06, "dipole_moment_D": 0.47, "highest_filled_level_eV": -4.02, "orbital_gap_eV": 3.06, "zero_point_energy_kJ_per_mol": 534.0, "entropy_at_298_K_J_per_mol_K": 516, "strongest_harmonic_infrared_bands_[cm⁻¹,km/mol]": [[983, 207], [1209, 268], [1218, 249], [2971, 359], [3011, 152]], "atoms_Å": "Zr 0.000 0.000 0.000; C -0.636 2.828 0.600; N 0.384 2.006 -0.010; C 1.480 2.793 -0.505; H -1.063 3.547 -0.114; H -0.246 3.398 1.454; H -1.466 2.216 0.974; H 2.243 2.161 -0.964; H 1.966 3.363 0.300; H 1.151 3.515 -1.265; C 1.039 -2.797 -0.802; N 1.272 -1.374 -0.790; C 2.524 -1.021 -1.409; H 0.084 -3.036 -0.328; H 1.826 -3.340 -0.260; H 1.012 -3.194 -1.827; H 2.562 -1.335 -2.462; H 2.683 0.062 -1.390; H 3.378 -1.483 -0.894; C -2.846 -0.775 1.410; O -1.614 -0.719 0.773; H -3.596 -1.230 0.755; H -3.202 0.224 1.690; H -2.778 -1.377 2.321"}}, {"species": "NMe2", "name": "dimethylaminyl radical", "formula": "C2H6N", "smiles": "C[N]C", "spin": "doublet", "⟨S²⟩_in_ωB97M-V": 0.754}], "run_times": ["search over shapes, conformers and spins, with the learned potential OrbMol-v2, 3 runs (9 to 33 atoms): 11 to 490 s each on 4 vCPUs (AMD EPYC).", "PBE0-D3(BJ) relaxations and vibrations, in the DFT code (33 atoms): 755 s on 16 vCPUs (AMD EPYC).", "single points in four functionals, with PBE0's charges and bond orders, in the DFT code (33 atoms): 258 s on 16 vCPUs (AMD EPYC).", "PBE0-D3(BJ) relaxations and vibrations, in the DFT code (24 atoms): 716 s on 8 vCPUs (AMD EPYC).", "single points in four functionals, with PBE0's charges and bond orders, in the DFT code (24 atoms): 608 s on 8 vCPUs (AMD EPYC).", "PBE0-D3(BJ) relaxations and vibrations, in the DFT code (9 atoms): 16 s on 4 vCPUs (AMD EPYC).", "single points in four functionals, with PBE0's charges and bond orders, in the DFT code (9 atoms): 31 s on 4 vCPUs (AMD EPYC).", "PBE0 single points without and with spin–orbit coupling, in the DFT code (33 atoms): 40 s on 16 vCPUs (AMD EPYC).", "CCSD(T) in a triple-zeta basis, and MP2 in a quadruple-zeta one, in the DFT code, 2 runs (24 to 33 atoms): 63 to 77 s each on one H200.", "PBE0 single points without and with spin–orbit coupling, in the DFT code (24 atoms): 199 s on 8 vCPUs (AMD EPYC).", "PBE0 single points without and with spin–orbit coupling, in the DFT code (9 atoms): 23 s on 4 vCPUs (AMD EPYC).", "CCSD(T) in a triple-zeta basis, and MP2 in a quadruple-zeta one, in the DFT code (9 atoms): 28 s on 8 vCPUs (AMD EPYC).", "PBE0-D3(BJ) single points of the two unrelaxed fragments, in the DFT code (24 atoms): 33 s on 8 vCPUs (AMD EPYC)."]}